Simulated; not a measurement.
{"formula": "PrPt3B", "space_group": "P4mm", "property": "orbital make-up of the electronic states", "method": {"name": "r²SCAN, with Löwdin's projections of the states", "program": "our DFT code", "known_error": "In our tests on 61 crystals, our DFT code and VASP agreed within 0.05 eV on a centre and 1 point on a share nine times in ten, but another choice of orbitals often changes a share by 10 to 60% of itself, and typically moves a centre by 0.1 eV, or by 0.3 for an early metal's d and 0.7 for a metal's p."}, "notes": ["Our DFT code projects the states on free atoms' orbitals, made orthogonal by Löwdin's method, and our own script averages over energy, so counts and shares are approximate.", "A shell's centre is the mean energy of the middle 80% of its filled states, over all its element's atoms, and its marks are the means around their 10% and 90% points. Its count includes its share of the bonds, so a formally empty shell has one too.", "Energies are from the Fermi level, and states are counted down to −12 eV, or −17 for Pr 5d and B 2p. A shell may have gaps between its marks, so its centre is a mean and needn't be a level. Weight in a distant band can pull a mark far out, and the centre too.", "Densities of states are of both spins, and are converged to about 5%, except beside narrow peaks and in dips. Those at the Fermi level are averaged over about 0.1 eV, so beside a steep edge they take in its tail.", "The rest of the states lies in shells that aren't named, such as most elements' outer s, or in no orbital, as between the atoms. Most metals' empty p shells aren't projected on, so their neighbours' counts and shares take in part of that weight.", "The d shell of Pr is wide enough to take in part of the neighbours' states, so its weight in the filled states and at the Fermi level can be too high.", "These states are calculated without spin–orbit coupling, which would split Pt 5d.", "The remaining notes are on the crystal's structure and ground state.", "Pr is calculated as trivalent, with its 4f electrons held in the core, so their moment and levels are left out. Its PAW file is pslibrary's, regenerated with an added f projector that was set by agreement with VASP.", "The ground state's values with spin–orbit coupling are our DFT code's without it, plus the changes that VASP finds in r²SCAN, since our DFT code can't add it with our PAW files that hold 4f electrons in the core."], "structure": {"cell": {"a": 4.036, "c": 5.092}, "sites": [["Pr", "1a", 0, 0, 0], ["Pt", "1b", 0.5, 0.5, 0.116], ["Pt", "2c", 0.5, 0, 0.5165], ["B", "1b", 0.5, 0.5, 0.7028]], "relaxed_in": "r²SCAN", "starting_structure": "a measured one from the Crystallography Open Database"}, "values": {"filled_shells": {"Pr 5d": {"electrons_per_atom": 2.1, "centre_eV": -3.81, "lower_mark_eV": -6.7, "upper_mark_eV": -1.1}, "Pt 5d": {"electrons_per_atom": 8.9, "centre_eV": -3.81, "lower_mark_eV": -6.0, "upper_mark_eV": -1.9}, "B 2p": {"electrons_per_atom": 2.5, "centre_eV": -4.65, "lower_mark_eV": -7.0, "upper_mark_eV": -1.2}}, "states_at_the_fermi_level_per_eV_per_atom": 0.12, "mean_states_per_eV_per_atom_in_ranges_from_the_fermi_level": {"−1.5 to 0 eV": 0.32, "−0.3 to 0 eV": 0.11, "0 to 0.3 eV": 0.15, "0 to 1.5 eV": 0.49}, "shares_at_the_fermi_level_percent": {"Pr 5d": 31, "Pt 5d": 26, "B 2p": 15, "the rest": 28}, "states_at_the_fermi_level_per_eV_per_atom_of_its_element": {"Pr 5d": 0.18, "Pt 5d": 0.051, "B 2p": 0.086}}, "ground_state": {"method": "r²SCAN", "program": "our DFT code", "energy_above_hull_meV_per_atom": 0, "magnetic_order_without_4f_moments": "none"}, "notes_on_the_results": {"notes": ["Within 1.5 eV of the Fermi level the density of states, per eV and atom and averaged over about 0.1 eV, is highest (0.83) at +1.25 eV. Within 1.5 eV of the Fermi level it is lowest (0.11) at −0.15 eV."]}, "run_times": {"this_property": ["Our DFT code, r²SCAN single point with density of states (5 atoms, 567 k-points, 3,328-point k-mesh for the density of states): 35 s on 4 vCPUs (AMD EPYC)."]}}